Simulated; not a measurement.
{"what": "The least recoil energy that knocks SiCl off a surface, as in sputtering and in the ion step of plasma atomic layer etching", "surface": "Si(100)-(2×1), with one OH and one H on each dimer, and every OH on the same side of the row, then modified (OH replaced by Cl: 1 in the cell, or 0.8 per nm²)", "kick": "It's given to the group SiCl, led by its Si, along the outward normal. All its atoms get the same velocity, whereas a real collision usually hits one. Of a recoil of the Si alone, only 44% would be the motion of the group as a whole, so its threshold could be quite different.", "series": "Other records change the material, its ending, the modifier, its coverage, the kicked atoms or the angle.", "method": "Born–Oppenheimer molecular dynamics in plane-wave PAW DFT, with r²SCAN in VASP, a cutoff of 400 eV and no dipole correction. It has a shifted 2×2 mesh, Gaussian smearing of 0.08 eV, whose free energy it follows, and the PAW files Cl, H, O and Si.", "search": "The kicked atoms are given one common velocity, and the rest start still, at 0 K. Velocity Verlet moves them on VASP's forces, with no thermostat and a time step that keeps each move under about 0.1 Å. As bonds stretch, the electrons are solved again from spin-polarised starts, and a lower state is taken. A trial near the threshold then goes back to about where that state became the lower. The energy that it still gains is added to the outward motion of the kicked atoms and their ligands. A trial ends once the leading atom has turned back, or has come clear, with whatever it carries, by 2.5 Å more than the covalent radii's sum and at least 4 Å, or by 0.8 Å less once it's over the whole slab and pulled by under 0.2 eV/Å. One that does neither in 1.6 ps or 700 steps, or that nears the slab's next image, counts as not leaving. One that is clear counts as leaving if it has energy to spare. That is its kinetic energy along the normal, less the binding that remains and the numerical drift of the total energy, of which a hot molecule, or one with atoms that weren't kicked, is charged only its rise's share. The binding comes from the slab and the fragment calculated apart, each neutral and as it stands. Kicks are tried until one that takes it off and one that doesn't lie within 6%. That assumes that a stronger kick never does less, which can fail where the atom runs into others or can take them with it. Where that seemed likely, a weaker kick was tried too.", "limits": "This is one site and one direction, and counts only the first flight. What leaves is taken to be neutral, and the electrons stay in their lowest state that was found. Their total spin is free to change, which a real flight may be too quick for, and would then cost more. There are no vibrations, which would spread the threshold, and no spin–orbit coupling, which would lower it for a heavy open-shell atom. It isn't the ion energy at which sputtering begins, since an ion passes on only part of its energy, and that has to be turned outwards.", "check_against_measurements": "Three thresholds in r²SCAN were checked against electron-beam damage. A threshold's largest part is the energy to free an atom, which was checked by 24 elements' cohesive energies, without zero-point or spin–orbit terms. In r²SCAN those are a mean of 0.36 eV (6%) off, and the differences between elements 0.51 eV (25%), of which 94% have the right sign. The three thresholds meet the marks that were set beforehand, but those differences miss theirs, of 20%, so a comparison between elemental solids is rough. Si's own cohesive energy is 4.67 eV, 0.2% over its sublimation enthalpy at 298 K (CODATA, 1989). Its bonds to other elements weren't checked.", "slab": "ClH₂₃O₃Si₅₆, over 118 Å². The slab was cut from the bulk crystal, with 7 atomic layers and an H-capped back. The lowest 2 layers and their H are held. The best arrangements from annealing with the learned potential PET-MAD-S were at most 0.01 eV lower in DFT. The modified layer is the lowest, in r²SCAN+rVV10 in our DFT code, of those that learned potentials proposed after 3,539 trial structures. A plasma leaves a layer that is less ordered, and often thicker. Its lattice is r²SCAN+rVV10's, from our DFT code. Its free atoms were relaxed in r²SCAN in VASP, to a largest force of 0.03 eV/Å.", "threshold_in_r²SCAN": {"eV": 9.83, "between_eV": [9.759, 10.16], "found": "where the spare energy vanishes, by interpolation", "the_Si_leaves_just_above_it_as": "SiCl", "ratio_to_the_frozen_removal_energy": 1.54, "note": "After a kick of 9.759 eV, SiCl comes clear, but too slowly along the normal to get away. It then still has 0.5 eV of sideways motion, and wasn't followed further, so it might bounce off, and a kick under this threshold remove it in the end."}, "the_kicked_atoms": {"about": "In r²SCAN, before the kick. Bonds are judged by distance, up to 1.25 times the covalent radii's sum, but none is counted between a compound's cations, and only one for an H on a non-metal. Bader's charges scatter by about 0.1 e between like atoms, and divide a bond between the host's own atoms unreliably.", "kicked_mass_Da": 63.5, "depth_of_the_Si_under_the_highest_atom_Å": 2.1, "bonds_to_the_rest_Å": {"Si–Si": [2.35, 2.36, 2.42]}, "bonds_within_the_group_Å": {"Si–Cl": [2.09]}, "Bader_charges_e": {"the_kicked_Si": 0.63, "the_whole_group": -0.13, "mean_of_the_atoms_that_hold_it": {"Si": 0.29}}, "the_slab's_gap_on_these_k_points_eV": 1.59}, "frozen_removal_energy": {"about": "The energy to take the kicked atoms far away with every atom frozen, theirs and the slab's, as single points on the r²SCAN structure. The slab and the free atoms are each neutral, and each the lowest that a few starting spins led to. The other methods start from r²SCAN's electronic states, and only rVV10 has long-range dispersion. Nothing relaxes, so it's more than a desorption energy.", "eV": {"r²SCAN": 6.39, "r²SCAN+rVV10": 6.62, "PBEsol": 6.34, "RPBE": 5.61, "HSE06": 6.45}, "the_methods": "agree that it costs energy", "spread_eV": 1.01, "spread_%_of_r²SCAN's": 15.8, "moments_in_r²SCAN_μB": {"free SiCl": 1, "the slab that is left": 1.0}}, "trials_in_r²SCAN": [{"kick_eV": 9.25, "outcome": "the Si turned back", "after_fs": 246, "steps_calculated": 164, "highest_rise_of_the_group's_centre_Å": 3.4, "gained_by_changes_of_spin_state_eV": 0.05, "drift_of_the_total_energy_%_of_the_kick": 2.2}, {"kick_eV": 9.759, "outcome": "SiCl comes clear, but would fall back", "after_fs": 178, "steps_calculated": 119, "highest_rise_of_the_group's_centre_Å": 3.96, "kinetic_energy_along_the_normal_eV": 0.17, "binding_that_remains_eV": 0.19, "spare_eV": -0.07, "gained_by_changes_of_spin_state_eV": 0.01, "drift_of_the_total_energy_%_of_the_kick": 1.4}, {"kick_eV": 10.16, "outcome": "SiCl leaves", "after_fs": 157, "steps_calculated": 105, "highest_rise_of_the_group's_centre_Å": 4.15, "kinetic_energy_along_the_normal_eV": 0.55, "binding_that_remains_eV": 0.14, "spare_eV": 0.35, "gained_by_changes_of_spin_state_eV": 0.02, "drift_of_the_total_energy_%_of_the_kick": 1.4}, {"kick_eV": 11.56, "outcome": "SiCl leaves", "after_fs": 108, "steps_calculated": 81, "highest_rise_of_the_group's_centre_Å": 4.15, "kinetic_energy_along_the_normal_eV": 2.64, "binding_that_remains_eV": 0.14, "spare_eV": 2.45, "gained_by_changes_of_spin_state_eV": 0.06, "drift_of_the_total_energy_%_of_the_kick": 0.7}], "the_slowest_flight_that_left": {"about": "In r²SCAN, after the kick of 10.16 eV. The rise, the kinetic energy and the pull are along the normal, for the centre of mass of the kicked atoms with any ligands that hung on them, less any that have broken away. Their moment is that within the PAW spheres, which hold only part of it.", "columns": ["fs", "rise_Å", "kinetic_energy_eV", "the_cell's_potential_energy_eV", "pull_back_eV_per_Å", "moment_μB"], "rows": [[10.3, 0.56, 9.03, 1.09, 3.64, 0.0], [19.3, 1.01, 7.13, 2.73, 4.67, 0.0], [31.3, 1.51, 4.79, 4.6, 4.05, 0.0], [46.3, 2.03, 3.19, 5.92, 2.45, 0.0], [62.8, 2.5, 2.27, 6.68, 1.84, 0.04], [85.3, 3.02, 1.39, 7.58, 1.42, 0.09], [112.3, 3.51, 0.86, 7.73, 0.8, 0.12], [146.8, 4.01, 0.58, 8.0, 0.3, 0.28]], "hardest_pull_eV_per_Å": 4.75, "at_a_rise_of_Å": 1.14, "as_SiCl_comes_clear": {"angle_from_the_normal_deg": 38, "kinetic_energy_of_its_sideways_motion_eV": 0.34, "kinetic_energy_of_its_rotation_and_vibration_eV": 0.06, "kinetic_energy_of_the_slab_eV": 1.18, "largest_move_of_an_atom_of_the_slab_Å": 1.32}}, "tests_of_the_method": {"The frozen removal energy in r²SCAN on a Γ-centred 3×3 mesh": {"eV": 6.39, "difference_eV": 0.0, "difference_%": 0.0}}, "structure": {"about": "In Å, with atoms counted from 0.", "cell": [[10.872, 0.0, 0.0], [0.0, 10.872, 0.0], [0.0, 0.0, 25.0]], "symbols": ["Si", "Si", "Si", "Si", "Si", "Si", "Si", "Si", "Si", "Si", "Si", "Si", "Si", "Si", "Si", "Si", "H", "H", "H", "H", "H", "H", "H", "H", "H", "H", "H", "H", "H", "H", "H", "H", "Si", "Si", "Si", "Si", "Si", "Si", "Si", "Si", "Si", "Si", "Si", "Si", "Si", "Si", "Si", "Si", "Si", "Si", "Si", "Si", "Si", "Si", "Si", "Si", "Si", "Si", "Si", "Si", "Si", "Si", "Si", "Si", "Si", "Si", "Si", "Si", "Si", "Si", "Si", "Si", "H", "O", "H", "H", "O", "H", "O", "H", "H", "H", "Cl"], "positions": [[5.436, 5.436, 2.928], [8.154, 8.154, 2.928], [5.436, 0.0, 2.928], [8.154, 2.718, 2.928], [0.0, 5.436, 2.928], [2.718, 8.154, 2.928], [0.0, 0.0, 2.928], [2.718, 2.718, 2.928], [9.513, 6.795, 4.287], [1.359, 9.513, 4.287], [9.513, 1.359, 4.287], [1.359, 4.077, 4.287], [4.077, 6.795, 4.287], [6.795, 9.513, 4.287], [4.077, 1.359, 4.287], [6.795, 4.077, 4.287], [4.63, 4.63, 2.006], [6.242, 6.242, 2.006], [7.348, 7.348, 2.006], [8.959, 8.959, 2.006], [4.632, 10.068, 2.0], [6.239, 0.804, 2.0], [7.35, 1.914, 2.0], [8.957, 3.522, 2.0], [0.804, 6.239, 2.0], [10.068, 4.632, 2.0], [3.522, 8.957, 2.0], [1.914, 7.35, 2.0], [0.806, 0.806, 2.006], [10.066, 10.066, 2.006], [1.912, 1.912, 2.006], [3.524, 3.524, 2.006], [8.175, 5.414, 5.641], [0.017, 8.138, 5.644], [8.131, 0.018, 5.645], [10.851, 2.74, 5.641], [1.362, 6.805, 7.074], [4.079, 9.516, 7.084], [1.359, 1.356, 6.916], [4.081, 4.074, 6.91], [0.004, 5.445, 8.46], [2.714, 8.166, 8.485], [0.007, 10.878, 8.25], [2.735, 2.703, 8.223], [4.141, 6.714, 9.714], [6.872, 9.439, 9.743], [4.001, 1.429, 9.738], [6.726, 4.138, 9.714], [3.205, 4.917, 10.929], [5.951, 7.613, 10.916], [2.198, 0.531, 10.961], [4.933, 3.226, 10.934], [13.613, -0.023, 5.641], [5.462, 2.692, 5.64], [13.568, -5.412, 5.641], [16.283, -2.693, 5.642], [6.792, 1.351, 7.082], [9.512, 4.076, 7.076], [6.792, -4.076, 6.916], [9.509, -1.356, 6.935], [5.435, -0.003, 8.495], [8.156, 2.707, 8.474], [5.441, 5.429, 8.232], [8.147, -2.729, 8.247], [9.583, 1.287, 9.741], [12.31, 4.003, 9.675], [9.448, -4.011, 9.726], [12.159, -1.273, 9.746], [8.669, -0.515, 10.961], [11.362, 2.26, 10.94], [7.669, -4.963, 10.951], [10.369, -2.218, 10.951], [10.746, -2.599, 12.341], [2.632, 5.267, 12.454], [3.19, 5.823, 13.015], [8.287, -0.142, 12.351], [10.863, 2.803, 12.436], [11.493, 3.371, 12.901], [8.02, -5.332, 12.526], [8.627, -6.062, 12.699], [2.571, 0.168, 12.358], [5.299, 2.865, 12.335], [5.366, 8.061, 12.873]], "held_atoms": [0, 1, 2, 3, 4, 5, 6, 7, 8, 9, 10, 11, 12, 13, 14, 15, 16, 17, 18, 19, 20, 21, 22, 23, 24, 25, 26, 27, 28, 29, 30, 31], "kicked_atoms": [49, 82], "direction_of_the_kick": [0, 0, 1], "moves_of_over_0.2_Å_by_the_end_of_the_trial_at_10.16_eV": {"Si 40": [-0.12, 0.07, 0.25], "Si 44": [0.16, 0.36, 0.18], "Si 45": [-0.34, -0.17, 0.01], "Si 47": [0.13, 0.1, 0.46], "Si 48": [0.06, 0.14, 0.14], "Si 49": [0.01, 0.09, 3.92], "Si 61": [-0.05, 0.1, 0.28], "Si 62": [0.08, 0.12, 0.32], "Si 63": [-0.08, -0.11, 0.25], "Si 64": [-0.17, -0.04, 0.14], "Si 66": [-0.1, -0.13, 0.45], "Si 68": [-0.28, -0.16, 0.06], "Si 70": [0.48, -0.48, 0.81], "H 72": [-0.12, 0.24, 0.19], "O 73": [-0.05, -0.22, 0.14], "H 74": [0.02, -0.82, 0.32], "H 75": [-0.2, -0.09, 0.07], "O 78": [0.86, -0.89, 0.46], "H 79": [0.98, -0.82, 0.12], "H 80": [-0.14, 0.15, 0.11], "H 81": [-0.25, 0.08, 0.2], "Cl 82": [1.08, -1.04, 4.34]}}, "run_times": ["r²SCAN relaxation in VASP (83 atoms): 317 s on 32 vCPUs (AMD EPYC).", "single point in VASP (r²SCAN), 7 runs (81 to 83 atoms): 86 to 612 s each on 32 vCPUs (AMD EPYC, Intel Xeon).", "single points of a free atom or molecule in VASP, in several spin states (r²SCAN), 4 runs (2 atoms): 38 to 71 s each on 16 vCPUs (AMD EPYC, Intel Xeon).", "a leg of a r²SCAN trajectory in VASP, 9 runs (83 atoms): 2,973 to 4,803 s each on 32 vCPUs (AMD EPYC, Intel Xeon).", "single points in VASP (r²SCAN, r²SCAN+rVV10, PBEsol, RPBE), 2 runs (81 to 83 atoms): 190 to 474 s each on 32 vCPUs (AMD EPYC, Intel Xeon).", "single points of a free atom or molecule in VASP, in several spin states (r²SCAN, r²SCAN+rVV10, PBEsol, RPBE) (2 atoms): 59 s on 16 vCPUs (AMD EPYC).", "r²SCAN single point in VASP, with Bader's charges by critic2 (83 atoms): 106 s on 32 vCPUs (AMD EPYC).", "single points in VASP (r²SCAN, HSE06), 2 runs (81 to 83 atoms): 793 to 1,343 s each on 32 vCPUs (AMD EPYC).", "single points of a free atom or molecule in VASP, in several spin states (r²SCAN, HSE06) (2 atoms): 52 s on 16 vCPUs (AMD EPYC)."]}